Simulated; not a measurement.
{"material": "amorphous SiO₂/largely crystalline HfO₂ with an oxide layer of 75% Pa and 25% In", "family": "dipole layers between amorphous silica and largely crystalline hafnia", "design": {"dopant": "In", "codopant": "Pa", "share": 75}, "added_cations_1e14_per_cm2": {"In": 1.81, "Pa": 5.44}, "method": "Learned potentials made this structure. NEP89 quenched the two films, and PET-MAD relaxed them, and then, with every mass set to 25 u, melted the middle of the stack at 5000 K, held it at 3200 K for 4.5 ps, cooled it to 1400 K in 9 ps and then to 100 K, and relaxed it. r²SCAN at 500 eV (PAW, Γ point, dipole correction) then relaxed it for up to 12 steps, towards 0.12 eV/Å. Atoms tagged 0 stayed where the potentials put them, and those tagged 2 moved as one body. The undoped stacks' and crystalline oxides' values were calculated beforehand in the DFT code, with the same PAW files. A threshold shift is the vacuum step of a blank, which is the same stack with a layer of HfO₂, less this stack's.", "check_against_measurements": "This method missed its check: for six elements, differences between mean shifts were 0.32 V off, where 0.25 was allowed and predicting no change gives 0.44. That supports a large change's direction, and not its size. The other quantities are unchecked. No measured shift was compared for In. No measured shift was compared for Pa.", "limits": "There is no silicon channel, gate metal or fixed charge, and the layer was put at the interface by hand. The potentials have no explicit long-range electrostatics. PET-MAD's energies favour large dipoles more than r²SCAN's do, so it probably exaggerates differences between layers. The slab's free faces can set its gap. The melt's height is fixed by an assumed volume for each oxide, which the added thickness mostly repeats.", "note": "This is one small glass. Its step scatters from glass to glass by 0.6 to 1.2 V, depending on the layer, so only the mean of many is a prediction. A state's shares are as the DFT code divides it among the atoms, and another division would give other shares.", "zero_of_the_shifts": "The blank only adds HfO₂ to HfO₂, which should shift nothing, yet its vacuum step lies 0.26 ± 0.05 V from that of the stack with no layer, for an unknown cause. So the zero of these shifts is unsure by about that much, and those from the blank were mostly more negative than the measured ones. This layer's mean shift is negative from the blank and positive from the stack with no layer, so the calculation doesn't show which way it moves a threshold.", "threshold_shift_of_all_cells_V": {"mean": -0.176, "standard_error": 0.06, "cells": 127, "mean_from_the_stack_with_no_layer": 0.085}, "r2SCAN": {"vacuum_step_hafnia_less_silica_eV": -1.793, "slab_gap_eV": 2.861, "highest_filled_state_shares": {"O": 0.84, "Si": 0.0, "Hf": 0.02, "Pa": 0.14, "In": 0.01}, "lowest_empty_state_shares": {"O": 0.09, "Si": 0.0, "Hf": 0.01, "Pa": 0.89, "In": 0.0}, "threshold_shift_V": 0.332, "largest_force_left_eV_per_angstrom": 0.663, "dopants": {"In": {"effective_coordination_number": 4.34, "oxygen_bond_angstrom": 2.077, "share_of_its_oxygens_on_Si": 0.38, "share_of_its_oxygens_on_Hf": 0.5}, "Pa": {"effective_coordination_number": 5.48, "oxygen_bond_angstrom": 2.183, "share_of_its_oxygens_on_Si": 0.15, "share_of_its_oxygens_on_Hf": 0.74}}, "Si_O_Si_bridges": 44, "oxygens_on_one_Si": 8, "O_O_bonds": 0}, "structure_from_the_learned_potentials": {"cell_angstrom": [10.5, 10.5, 30.0], "elements": "O Si O O O O O O O O O O O Si Si Si O O Si Si O O O O Si Si O Si Si O Si O Si O O O O Si O Si Si O O O Si O O O O O Si O O O O O O O Si O Si O Si O O Si Si Si Si O O O Hf O O Hf Hf O O O O O O O O O O O O Hf O O O Hf O Hf O O O O O O Hf O Hf O O Hf Hf Hf O O Hf O O O Hf Hf O O O O Hf O Hf Hf O Hf O Hf O Hf O O Hf Hf O O O Hf O O O Hf O O O O O O Pa Pa O In In O O Pa O O O Pa O Pa O O O O O Pa", "tags": "01100111000100001100110111110001100100111000001010010110000111100011001111121122222111212221111211212221112211212222112211212122112221122211121211111111111111111111111111", "positions_angstrom": [[9.02, 7.674, 6.245], [8.222, 7.211, 12.346], [3.364, 7.666, 10.985], [6.569, 7.898, 8.855], [5.704, 0.952, 7.897], [3.048, 9.334, 16.159], [4.924, 6.505, 12.812], [2.625, 1.659, 9.928], [7.184, 9.766, 6.308], [5.627, 4.313, 5.679], [6.888, 3.154, 7.564], [1.877, 4.197, 10.309], [9.786, 10.264, 6.205], [10.114, 6.482, 6.583], [3.222, 9.884, 6.526], [6.782, 3.162, 5.936], [9.399, 4.144, 13.85], [3.408, 8.398, 13.621], [4.653, 4.762, 6.945], [9.652, 3.538, 6.22], [5.509, 5.893, 10.423], [7.366, 7.963, 13.497], [3.261, 10.345, 8.078], [5.651, 2.853, 9.923], [5.889, 5.519, 11.95], [2.092, 7.813, 9.979], [1.815, 9.438, 9.927], [10.307, 5.459, 13.65], [9.175, 4.836, 8.842], [6.327, 1.685, 5.445], [5.993, 0.391, 6.373], [7.075, 10.136, 10.351], [4.234, 7.928, 12.326], [0.166, 2.249, 6.078], [3.303, 5.57, 6.52], [9.62, 6.805, 13.022], [5.41, 5.811, 7.911], [2.508, 6.942, 6.938], [5.349, 9.051, 11.972], [5.09, 2.698, 11.415], [7.73, 8.834, 9.611], [2.224, 7.022, 8.53], [3.272, 8.268, 6.445], [9.987, 6.098, 8.175], [8.67, 9.215, 6.736], [1.891, 0.118, 5.904], [8.362, 7.986, 10.887], [4.352, 3.371, 7.782], [5.349, 1.168, 11.767], [10.084, 5.055, 5.773], [0.534, 0.724, 6.608], [9.861, 4.673, 10.3], [1.067, 7.062, 6.226], [7.586, 2.187, 16.388], [5.704, 3.926, 12.298], [8.748, 9.251, 8.357], [8.274, 3.358, 5.364], [9.363, 3.619, 7.803], [5.638, 2.512, 8.37], [3.517, 2.925, 11.868], [6.312, 10.347, 11.802], [7.448, 5.813, 12.097], [0.769, 5.256, 10.904], [4.597, 10.316, 5.805], [0.81, 0.624, 8.237], [6.348, 6.304, 9.111], [2.092, 2.747, 11.027], [2.7, 9.539, 14.546], [2.168, 0.381, 9.127], [7.698, 5.417, 9.106], [7.295, 0.185, 13.013], [0.945, 6.844, 10.617], [7.716, 7.411, 19.41], [7.29, 8.841, 21.023], [5.515, 7.494, 19.645], [1.991, 0.803, 24.203], [2.464, 0.138, 20.516], [4.74, 7.293, 16.537], [3.74, 7.202, 24.635], [3.74, 10.009, 24.576], [7.238, 10.011, 24.583], [7.241, 1.952, 24.634], [3.74, 4.76, 24.581], [1.875, 3.088, 14.468], [7.169, 3.299, 21.123], [6.724, 5.654, 15.247], [8.98, 4.806, 22.627], [9.259, 2.154, 19.796], [8.989, 7.528, 22.82], [8.989, 0.806, 24.206], [5.488, 10.054, 22.622], [5.045, 2.191, 18.089], [4.354, 0.9, 20.516], [5.453, 9.61, 20.376], [0.16, 0.162, 17.604], [1.99, 6.054, 24.208], [1.382, 6.89, 18.99], [0.52, 5.878, 15.039], [8.979, 10.055, 22.622], [5.701, 2.089, 14.626], [7.238, 4.762, 24.589], [5.489, 4.806, 22.626], [5.491, 0.805, 24.207], [7.189, 3.826, 18.742], [5.164, 5.531, 20.606], [9.257, 6.087, 19.142], [3.74, 1.95, 24.633], [0.241, 3.391, 23.108], [0.355, 1.827, 18.635], [1.318, 6.229, 20.894], [1.988, 4.802, 22.625], [7.223, 5.866, 20.657], [3.742, 8.64, 23.105], [1.991, 2.276, 22.816], [5.49, 7.527, 22.822], [1.987, 10.051, 22.62], [0.41, 8.8, 18.895], [8.67, 4.373, 20.213], [0.238, 10.01, 24.573], [0.241, 7.202, 24.633], [3.67, 8.979, 21.076], [0.026, 7.954, 17.068], [0.241, 8.639, 23.104], [0.357, 8.054, 20.994], [7.24, 3.396, 23.11], [8.764, 0.144, 20.556], [7.242, 7.204, 24.636], [3.741, 3.391, 23.107], [0.215, 4.498, 20.766], [4.357, 0.175, 16.85], [0.242, 1.951, 24.632], [8.989, 6.056, 24.211], [5.492, 2.278, 22.822], [4.323, 3.626, 20.747], [7.433, 0.721, 14.935], [5.491, 6.055, 24.212], [8.99, 2.279, 22.82], [0.239, 4.76, 24.579], [6.892, 0.692, 20.107], [5.743, 2.372, 19.963], [4.711, 5.177, 18.604], [1.99, 7.525, 22.818], [0.846, 3.554, 17.688], [7.24, 8.645, 23.108], [1.129, 9.513, 14.317], [7.283, 7.283, 17.492], [3.388, 0.48, 14.198], [4.437, 4.036, 16.073], [9.466, 1.036, 14.705], [2.52, 5.622, 17.186], [6.866, 4.063, 16.606], [0.216, 5.716, 17.124], [5.825, 10.065, 15.699], [10.265, 9.766, 15.748], [0.006, 2.431, 13.674], [8.892, 9.177, 19.202], [3.077, 1.805, 16.55], [6.751, 7.794, 15.542], [0.914, 5.057, 12.504], [2.312, 9.437, 18.935], [4.936, 9.646, 18.414], [3.688, 7.255, 18.172], [3.3, 6.284, 20.611], [3.288, 3.558, 17.795], [0.345, 0.165, 20.272], [2.181, 1.902, 19.392], [0.898, 2.136, 11.856], [8.919, 4.845, 16.72], [8.227, 9.424, 15.712], [3.769, 2.604, 14.423]]}, "structure_after_r2SCAN": {"cell_angstrom": [10.5, 10.5, 30.0], "elements": "O Si O O O O O O O O O O O Si Si Si O O Si Si O O O O Si Si O Si Si O Si O Si O O O O Si O Si Si O O O Si O O O O O Si O O O O O O O Si O Si O Si O O Si Si Si Si O O O Hf O O Hf Hf O O O O O O O O O O O O Hf O O O Hf O Hf O O O O O O Hf O Hf O O Hf Hf Hf O O Hf O O O Hf Hf O O O O Hf O Hf Hf O Hf O Hf O Hf O O Hf Hf O O O Hf O O O Hf O O O O O O Pa Pa O In In O O Pa O O O Pa O Pa O O O O O Pa", "tags": "01100111000100001100110111110001100100111000001010010110000111100011001111121122222111212221111211212221112211212222112211212122112221122211121211111111111111111111111111", "positions_angstrom": [[9.02, 7.674, 6.245], [8.221, 7.234, 12.322], [3.354, 7.697, 11.048], [6.569, 7.898, 8.855], [5.704, 0.952, 7.897], [3.577, 9.517, 16.25], [4.957, 6.542, 12.793], [2.676, 1.71, 9.83], [7.184, 9.766, 6.308], [5.627, 4.313, 5.679], [6.888, 3.154, 7.564], [1.949, 4.287, 10.344], [9.786, 10.264, 6.205], [10.114, 6.482, 6.583], [3.222, 9.884, 6.526], [6.782, 3.162, 5.936], [9.541, 4.186, 14.173], [3.654, 8.559, 13.676], [4.653, 4.762, 6.945], [9.652, 3.538, 6.22], [5.507, 5.884, 10.419], [7.319, 8.007, 13.413], [3.261, 10.345, 8.078], [5.738, 2.901, 9.908], [5.91, 5.551, 11.939], [2.108, 7.816, 9.993], [1.83, 9.446, 9.939], [10.319, 5.555, 13.748], [9.175, 4.836, 8.842], [6.327, 1.685, 5.445], [5.993, 0.391, 6.373], [7.148, 10.18, 10.302], [4.316, 7.995, 12.322], [0.166, 2.249, 6.078], [3.303, 5.57, 6.52], [9.593, 6.846, 13.076], [5.41, 5.811, 7.911], [2.508, 6.942, 6.938], [5.416, 9.092, 11.842], [5.163, 2.719, 11.374], [7.739, 8.835, 9.592], [2.224, 7.022, 8.53], [3.272, 8.268, 6.445], [9.987, 6.098, 8.175], [8.67, 9.215, 6.736], [1.891, 0.118, 5.904], [8.375, 7.974, 10.861], [4.352, 3.371, 7.782], [5.475, 1.222, 11.784], [10.084, 5.055, 5.773], [0.534, 0.724, 6.608], [9.881, 4.659, 10.293], [1.067, 7.062, 6.226], [8.302, 2.129, 16.452], [5.734, 3.951, 12.31], [8.748, 9.251, 8.357], [8.274, 3.358, 5.364], [9.363, 3.619, 7.803], [5.638, 2.512, 8.37], [3.604, 2.919, 11.795], [6.411, 10.376, 11.756], [7.479, 5.807, 12.096], [0.764, 5.265, 10.916], [4.597, 10.316, 5.805], [0.81, 0.624, 8.237], [6.348, 6.304, 9.111], [2.187, 2.791, 10.952], [3.259, 9.804, 14.653], [2.168, 0.381, 9.127], [7.698, 5.417, 9.106], [7.424, 0.19, 12.947], [0.953, 6.856, 10.655], [8.219, 7.775, 19.375], [7.759, 9.137, 20.931], [5.994, 7.818, 19.543], [2.466, 1.132, 24.084], [2.961, 0.472, 20.421], [5.294, 7.5, 16.402], [4.215, 7.531, 24.516], [4.215, 10.338, 24.456], [7.714, 10.34, 24.464], [7.717, 2.281, 24.515], [4.215, 5.088, 24.462], [2.309, 3.194, 14.278], [7.731, 3.585, 20.971], [7.59, 5.82, 15.53], [9.455, 5.135, 22.508], [9.719, 2.483, 19.628], [9.464, 7.856, 22.7], [9.464, 1.134, 24.086], [5.964, 10.383, 22.503], [5.496, 2.33, 17.957], [4.84, 1.202, 20.414], [5.916, 9.906, 20.278], [0.649, 0.527, 17.5], [2.466, 6.383, 24.089], [1.926, 7.219, 18.9], [0.593, 6.088, 15.06], [9.454, 10.384, 22.502], [6.33, 2.388, 14.82], [7.713, 5.09, 24.47], [5.964, 5.134, 22.507], [5.966, 1.133, 24.088], [7.422, 4.042, 18.563], [5.618, 5.868, 20.44], [9.832, 6.593, 19.036], [4.215, 2.279, 24.514], [0.716, 3.719, 22.988], [0.864, 2.185, 18.516], [1.808, 6.541, 20.801], [2.463, 5.13, 22.506], [7.709, 6.097, 20.382], [4.217, 8.968, 22.985], [2.466, 2.604, 22.697], [5.965, 7.856, 22.703], [2.463, 10.379, 22.501], [0.874, 9.127, 18.845], [9.123, 4.648, 19.822], [0.713, 10.338, 24.454], [0.716, 7.531, 24.514], [4.137, 9.285, 20.964], [0.564, 8.28, 16.983], [0.716, 8.968, 22.984], [0.849, 8.39, 20.888], [7.715, 3.724, 22.991], [9.265, 0.535, 20.457], [7.717, 7.532, 24.517], [4.216, 3.72, 22.988], [0.682, 4.832, 20.532], [4.933, 0.551, 16.788], [0.717, 2.279, 24.513], [9.464, 6.385, 24.092], [5.968, 2.606, 22.702], [4.839, 3.948, 20.471], [7.871, 0.836, 14.781], [5.966, 6.384, 24.092], [9.465, 2.608, 22.7], [0.714, 5.089, 24.459], [7.376, 0.951, 19.959], [6.289, 2.66, 19.832], [4.969, 5.639, 18.482], [2.465, 7.853, 22.699], [1.581, 3.894, 17.594], [7.715, 8.973, 22.988], [1.736, 10.203, 14.362], [7.857, 7.851, 17.463], [4.256, 0.613, 14.406], [4.771, 4.285, 15.927], [9.826, 1.187, 14.503], [2.909, 6.068, 16.991], [7.709, 4.003, 16.369], [0.767, 6.068, 17.169], [6.458, 10.235, 15.804], [10.738, 10.059, 15.699], [0.408, 2.621, 13.628], [9.395, 9.565, 19.137], [3.55, 2.107, 16.428], [7.232, 8.016, 15.548], [0.797, 5.032, 12.535], [2.762, 9.752, 18.865], [5.313, 9.888, 18.324], [4.137, 7.709, 17.998], [3.784, 6.602, 20.648], [3.821, 3.872, 17.75], [0.835, 0.561, 20.161], [2.704, 2.197, 19.239], [0.97, 2.192, 11.748], [9.606, 4.694, 17.34], [8.801, 9.456, 15.293], [4.258, 2.834, 14.423]]}, "run_times": ["melt and quench of 2 cells with the learned potential PET-MAD, 64 runs (170 atoms): 4,447 to 6,312 s each on 4 vCPUs (AMD EPYC).", "r²SCAN relaxation, 128 runs (170 atoms): 335 to 3,341 s each on 16 vCPUs (AMD EPYC, Intel Xeon).", "HSE06 single point, 4 runs (170 atoms): 583 to 734 s each on 16 vCPUs (AMD EPYC)."]}